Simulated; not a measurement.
{"formula": "Lu", "space_group": "P6_3/mmc", "property": "magnetic moments under pressure", "method": {"name": "r²SCAN, from cells of slightly less and more volume with the shape and atoms relaxed, at 0 K", "program": "dft", "known_error": "In our tests of r²SCAN on three strongly magnetic metals, the net moment's fall with pressure was within 12% of the measured one in two of them, but three times too small in YFe₂, and in 29 crystals whose d ln m/d ln V was 1 or more, another meta-GGA found no magnetic order in half, and typically differed by a factor of two in the rest."}, "notes": ["The remaining notes are on the crystal's structure and ground state.", "r²SCAN can give a metal moments that are too large, or that the real one lacks, and can choose the wrong order."], "values": {"log_moment_slope_with_log_volume": 0.1, "hydrostatic_bulk_modulus_GPa": 48.7}, "measured": ["The measured bulk modulus is 47.6 GPa (quoted by Burakovsky et al., arXiv:cond-mat/0004011, 2000).", "Crystals usually soften as they warm, so a modulus that is measured at room temperature tends to lie below the true one at 0 K.", "Measured: bulk modulus 47.6 GPa (hcp, 300 K).", "Measured: bulk modulus 47.6 GPa (hcp).", "Measured: bulk modulus 47.6 GPa (CRC handbook value)."], "structure": {"cell": {"a": 3.475, "c": 5.603}, "sites": [["Lu", "2c", "1/3", "2/3", 0.25]], "relaxed_in": "r²SCAN", "starting_structure": "a measured one from the Crystallography Open Database"}, "ground_state": {"method": "r²SCAN", "program": "dft", "energy_above_hull_meV_per_atom": 0, "magnetic_order": "ferromagnetic"}, "notes_on_the_results": {"notes": ["With 2% less and more volume (steps of 0.02 in ln V), and the shape and atoms relaxed, in the same magnetic order, the pressure changes by +1.00 and −0.95 GPa, which is a bulk modulus of 48.7 GPa. Each 1% of volume changes a by 0.32% and c by 0.36%.", "The integral of the spin density's size, which is 0.59 μB per atom, changes by −0.38% when squeezed and by +0.02% when stretched, so d ln m/d ln V is 0.10. The net moment changes by −0.002 and 0.000 μB per formula unit."]}, "run_times": {"this_property": ["r²SCAN relaxation in a fixed cell, 7 runs (2 atoms, 4,332 k-points, spin-polarised, 1 step): 8 to 17 s each on 16 vCPUs (AMD EPYC), summing to 77 s."]}}